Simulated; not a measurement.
{"formula": "ScCoNiIn", "space_group": "F-43m", "property": "plasma frequency and Fermi velocity", "method": {"name": "r²SCAN", "program": "The DFT code and BoltzTraP2 26.3.1", "known_error": "In our tests on 28 metals, its plasma frequencies missed the measured ones by 13% in the median and were mostly too high, most of all in the magnets Fe and FeSn, at 1.7 and 2.6 times the measured."}, "notes": ["BoltzTraP2 interpolated the bands from 168 irreducible k-points. The sums over the Fermi surface are at 300 K, without spin–orbit coupling, averaged over magnetic domains. The plasma frequency is Drude's, unscreened. All electrons are taken to have one mean free path λ, which isn't calculated. Correlations that make electrons heavier are left out.", "These are the figures of the magnetic order that is given, and can change much with that order.", "The remaining notes are on the crystal's structure and ground state.", "r²SCAN puts the magnetic metals Cr, Fe and Co too low in energy beside many of their compounds, so one that has been made can seem unstable, most of all where that element is among its competing phases.", "r²SCAN can give a metal moments that are too large, or that the real one lacks, and can choose the wrong order."], "caution": "The crystal's structure or ground state is in some doubt; see the notes after the results.", "structure": {"cell": {"a": 6.25}, "sites": [["Sc", "4a", 0, 0, 0], ["Co", "4c", 0.25, 0.25, 0.25], ["Ni", "4d", 0.75, 0.75, 0.75], ["In", "4b", 0.5, 0.5, 0.5]], "relaxed_in": "r²SCAN", "starting_structure": "a calculated one from the Open Quantum Materials Database"}, "values": {"plasma_frequency_eV": 3.83, "rms_fermi_velocity_1e5_m_per_s": 4.83, "resistivity_times_mean_free_path_1e-16_ohm_m2": 16.8}, "ground_state": {"method": "r²SCAN", "program": "dft", "energy_above_hull_meV_per_atom": 23, "magnetic_order": "antiferromagnetic"}, "notes_on_the_results": {"notes": ["On their own k-mesh, these sums have 0.37 states per eV and atom at the Fermi level.", "The remaining notes are on the crystal's structure and ground state.", "In its magnetic order, a distortion strains the crystal by up to 0.2%, which is averaged out in the structure that is given."]}, "run_times": {"this_property": ["r²SCAN single point with band energies, 3 runs (8 atoms, 720 k-points, spin-polarised): from 19 s (bands at 72 k-points) to 54 s (bands at 320 k-points) on 16 vCPUs (AMD EPYC), summing to 99 s.", "BoltzTraP2, band interpolation and Boltzmann transport, 2 runs (8 atoms, 10 bands): 9 s (72 irreducible k-points) and 12 s (168 irreducible k-points) on 4 vCPUs (AMD EPYC).", "Together these used 28 vCPU-minutes."]}}